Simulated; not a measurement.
{"formula": "Pb3GeSe4", "space_group": "R3m", "property": "relaxed structure and formation energy", "method": {"name": "r²SCAN+rVV10", "program": "dft"}, "notes": ["A learned potential took the relaxation's first steps, and DFT finished it. No distortion of lower symmetry was looked for, except any that an order of spins or orbitals brings, so the crystal may be unstable against one.", "The values with spin–orbit coupling rest on a further run, with no atom moved. All the others leave it out. In our tests on four compounds of Pb, formation energies lay 0.12 eV per atom below measured enthalpies on average without the coupling, and 0.03 below with it.", "The hull is built from a list of measured and predicted phases of these elements, in the same method. Most of those were relaxed by a learned potential and then loosely by DFT, which in a few left the potential's cell as it was.", "Without spin–orbit coupling, which lowers free atoms of Tl, Pb, Bi and Po, the cohesive energy is too high.", "A label such as Se1 counts that element's sites, in the structure's order.", "The formation energy is relative to fcc Pb, diamond Ge and trigonal Se.", "Our list of phases has no other structure of this formula, so none was compared.", "Its two gaps alone don't show whether spin–orbit coupling has inverted the bands.", "Without spin–orbit coupling, the gap in r²SCAN+rVV10 of a compound of Pb, Bi or Po can be far wider than the real one, as it is in PbTe and Bi₂Te₃.", "With spin–orbit coupling a gap in r²SCAN+rVV10 is usually too narrow, unless the bands are inverted, so it needn't be nearer the real one than the gap without."], "caution": "Some of these results are doubtful; see the notes after them.", "values": {"formation_energy_eV_per_atom": -0.539, "energy_above_hull_meV_per_atom": 24, "cohesive_energy_eV_per_atom": 3.56, "band_gap_eV": 0.58, "gap_is_direct": true, "least_direct_gap_eV": 0.58, "density_g_per_cm3": 7.42, "volume_Å3_per_atom": 28.26, "magnetic_order": "none", "formation_energy_with_spin_orbit_eV_per_atom": -0.46, "band_gap_with_spin_orbit_eV": 0.27, "least_direct_gap_with_spin_orbit_eV": 0.27, "dimensions_of_bonding": 3, "is_polar": true, "nearest_neighbours_Å": {"Ge–Se": 2.58, "Pb–Se": 3.02}, "neighbours": {"Pb": "6 Se at 3.02 to 3.08 Å [PbSe₆ octahedron, angles 78 to 103°]", "Ge": "3 Se at 2.58 Å [GeSe₃ trigonal pyramid]", "Se1": "6 Pb (3 at 3.02 and 3 at 3.07 Å)", "Se2": "1 Ge at 2.58 Å and 4 Pb (2 at 3.05 and 2 at 3.08 Å)"}, "lowest_mixture_of_other_formulas": [{"formula": "PbSe", "space_group": "Fm-3m", "share_of_atoms": 0.583, "formation_energy_eV_per_atom": -0.669, "structure_is_from": "the Materials Project"}, {"formula": "Pb2Ge2Se5", "space_group": "P2_1/c", "share_of_atoms": 0.375, "formation_energy_eV_per_atom": -0.461, "structure_is_by_analogy": true}, {"formula": "Ge", "share_of_atoms": 0.042}], "energy_above_that_mixture_meV_per_atom": 24}, "structure": {"cell": {"a": 8.641, "c": 10.487}, "sites": [["Pb", "9b", 0.1667, 0.8333, 0], ["Ge", "3a", 0, 0, 0.6876], ["Se", "3a", 0, 0, 0.1621], ["Se", "9b", 0.1845, 0.8155, 0.4791]], "relaxed_in": "r²SCAN+rVV10", "before_relaxation": {"source": "a calculated one from the Alexandria database", "space_group": "R3m", "cell": {"a": 8.705, "c": 10.735}, "sites": [["Pb", "9b", 0.1663, 0.8337, 0], ["Ge", "3a", 0, 0, 0.6921], ["Se", "3a", 0, 0, 0.161], ["Se", "9b", 0.1825, 0.8175, 0.4807]]}}, "notes_on_the_results": {"notes": ["With a gap as narrow as this crystal's, r²SCAN+rVV10 can put the wrong valley lowest, as it does in Ge.", "Through its 6 Se, Pb shares edges with 8 Pb and 1 Ge, and corners with 6 Pb (Pb–Se–Pb 167 to 179°) and 2 Ge. Through its 3 Se, Ge shares edges with 3 Pb, and corners with 6 Pb.", "The relaxed crystal is itself among the listed phases, one from Alexandria.", "No moments survive from a start with parallel spins.", "The band gap is direct, at the zone-boundary point k = (0, 1, 0.5). Here k is in the reciprocal axes of the conventional cell."], "on_the_method": {"known_error": "On compounds with a large volume per atom in our tests, it missed measured formation enthalpies by 0.06 eV per atom and volumes by 1.7% on average. Its competing phases and elements may have used any of our builds. Put on one zero, their energies agreed within 0.13 meV per atom in nine of ten, but about one magnetic run in fifty ended in another state."}}, "run_times": {"relaxation_and_ground_state": ["The learned potential PET-MAD, first guess at the structure, which DFT may not use (8 atoms): 13 s on 4 vCPUs (AMD EPYC).", "r²SCAN+rVV10 single point, 3 runs (8 atoms): from 13 s (54 k-points) to 21 s (54 k-points, spin-polarised) on 4 vCPUs (Intel Xeon), summing to 50 s.", "r²SCAN+rVV10 relaxation (8 atoms, 108 k-points, 6 steps): 22 s on 4 vCPUs (Intel Xeon).", "r²SCAN+rVV10 single point with band energies, 2 runs (8 atoms, 108 k-points): 24 s (bands at 17 k-points) and 31 s (bands at 69 k-points) on 4 vCPUs (Intel Xeon).", "r²SCAN+rVV10+SOC single point with band energies, 2 runs (8 atoms, 54 k-points): 9 s (bands at 8 k-points) and 14 s (with a search for the band edges over many further k-points) on 16 vCPUs (Intel Xeon).", "Together these used 15 vCPU-minutes."]}}